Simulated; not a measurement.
{"formula": "CrPS4", "space_group": "P-1", "property": "lattice thermal conductivity", "of": {"temperature_K": 300}, "method": {"name": "the phonons' Boltzmann equation with three-phonon, four-phonon and isotope scattering but none by spins, and wave-like tunnelling between branches, on forces from r²SCAN+rVV10", "program": "The DFT code, phono3py 4.13 and FourPhonon 1.3, with our own scripts for the force constants", "known_error": "In our test of r²SCAN+rVV10 near 300 K on 14 crystals of layers or chains, and none of molecules, it was typically a factor of 1.4 from the measured value, and mostly too high. None of those was a metal or a magnet, or held hydrogen."}, "notes": ["The crystal is taken as perfectly ordered, and any mixing of its elements on one kind of site, as in a solid solution, would usually lower the conductivity, and greatly if their masses differ widely.", "The conductivity is a mean over directions, for the perfect lattice as it is at 0 K, whether or not that survives to this temperature.", "The force constants were fitted to the forces in 70 randomly displaced supercells, with Born charges found by perturbation theory with PBEsol+U, on the crystal as relaxed in that, with a U of 2.8 eV on Cr.", "Across weak bonds the value is the least sure: in three layered crystals, other random supercells moved it by 11 to 24%, and the ratio of the best direction to the worst by up to 37%.", "The forces are those of the antiferromagnetic state that was calculated, at 0 K. Heat that the spins carry is left out, and so is their scattering of phonons. That scattering would lower the lattice's part, above all where the spins are disordered. In our test at 300 K, MnF₂, MnO and MnTe, and NiO and Fe₂O₃ with a U, came out at 0.7 to 1.4 times their measured conductivities, but Cr₂O₃ at 3.4 times.", "The strongest bonds set the cubic forces' share, which says little of a loosely held atom.", "The carriers' medians are weighted by the heat that each mode carries, and that of the free path needn't be the product of the other two. These medians follow whichever modes still carry the heat, so more scattering can raise them.", "The carriers' speed along a direction is only its part that way, and the figures that name no direction are of the mean.", "Branches are counted from the lowest at each wavevector.", "The phonons' mesh has 729 wavevectors, and a listed mode's share of the heat is that of all its equivalent wavevectors together. The modes nearest Γ also stand for the longer waves that the mesh misses, so their shares, and those of the lowest frequencies, depend on the mesh.", "Tunnelling between branches is in the conductivity, and is left out of the shares of the heat and of the medians.", "The grains' walls are taken to scatter every phonon. The values by axis within one grain include tunnelling.", "An element's sites are numbered in the order in which the structure lists them.", "The heat capacity and the diffusivity too are the vibrations' alone.", "Wavevectors q are in the reciprocal axes of the conventional cell.", "The remaining notes are on the crystal's structure and ground state.", "Without a U, the gap in r²SCAN+rVV10 of a compound with moments on an open d shell can be several times too narrow.", "r²SCAN+rVV10 can choose the wrong magnetic order, or give one to a crystal that really has none."], "structure": {"cell": {"a": 5.846, "b": 6.639, "c": 6.848, "alpha": 85.11, "beta": 80.77, "gamma": 89.89}, "sites": [["Cr", "2i", 0.2273, 0.3811, 0.1218], ["P", "2i", 0.2915, 0.7191, 0.7781], ["S", "2i", 0.0601, 0.7358, 0.5916], ["S", "2i", 0.0755, 0.7237, 0.0529], ["S", "2i", 0.4375, 0.0917, 0.247], ["S", "2i", 0.4524, 0.4377, 0.7838]], "relaxed_in": "r²SCAN+rVV10", "starting_structure": "a calculated one from the Alexandria database"}, "values": {"conductivity_W_per_m_K": 7.3, "conductivity_by_axis_W_per_m_K": {"a": 19, "b": 1.4, "c": 1.9}, "principal_conductivities_W_per_m_K": [1.1, 1.9, 19], "isotopically_pure_conductivity_W_per_m_K": 7.4, "conductivity_in_100_nm_grains_W_per_m_K": 4.8, "conductivity_by_axis_within_one_100_nm_grain_W_per_m_K": {"a": 12, "b": 0.98, "c": 1.3}, "frequency_below_which_heat_is_carried_in_100_nm_grains_cm-1": {"50%": 76, "90%": 215}, "percent_of_heat_by_the_lowest_three_branches_in_100_nm_grains": 52, "lattice_thermal_diffusivity_mm2_per_s": 4.6, "isochoric_heat_capacity_MJ_per_m3_K": 1.6, "heat_carriers": {"median_free_path_nm": 37, "median_speed_km_per_s": 2.9, "median_lifetime_ps": 12, "percent_of_heat_capacity_that_carries_half_the_heat": 2.0}, "heat_carriers_along_the_best_direction": {"median_speed_km_per_s": 3.2, "median_lifetime_ps": 11, "percent_of_heat_capacity_that_carries_half_the_heat": 1.5}, "heat_carriers_along_the_worst_direction": {"median_speed_km_per_s": 1.1, "median_lifetime_ps": 16, "percent_of_heat_capacity_that_carries_half_the_heat": 0.66}, "frequency_below_which_heat_is_carried_cm-1": {"50%": 53, "90%": 197}, "percent_of_heat_by_frequency_cm-1": {"0 to 50": 40, "50 to 75": 22, "75 to 100": 12, "100 to 125": 3, "125 to 150": 3, "150 to 175": 6, "175 to 200": 4, "200 to 225": 2, "225 to 250": 3, "over 250": 3}, "percent_of_heat_by_branch": {"1": 11, "2": 15, "3": 38, "4": 9, "5": 2, "6": 2, "7 to 36": 22}, "modes_that_carry_the_most_heat": [{"branch": 3, "at": "q = (1/9, 0, 0)", "equivalent_wavevectors": 2, "frequency_cm-1": 45, "speed_km_per_s": 6.8, "lifetime_ps": 50, "percent_of_heat": 3.0}, {"branch": 3, "at": "q = (1/9, 0, 1/9)", "equivalent_wavevectors": 2, "frequency_cm-1": 44, "speed_km_per_s": 6.6, "lifetime_ps": 38, "percent_of_heat": 1.9}, {"branch": 3, "at": "q = (1/9, −1/9, 0)", "equivalent_wavevectors": 2, "frequency_cm-1": 45, "speed_km_per_s": 6.5, "lifetime_ps": 40, "percent_of_heat": 1.8}, {"branch": 3, "at": "q = (1/9, 0, −1/9)", "equivalent_wavevectors": 2, "frequency_cm-1": 48, "speed_km_per_s": 6.5, "lifetime_ps": 39, "percent_of_heat": 1.6}, {"branch": 3, "at": "q = (−1/9, 1/9, 1/9)", "equivalent_wavevectors": 2, "frequency_cm-1": 47, "speed_km_per_s": 6.5, "lifetime_ps": 40, "percent_of_heat": 1.5}, {"branch": 3, "at": "q = (1/9, 1/9, 0)", "equivalent_wavevectors": 2, "frequency_cm-1": 47, "speed_km_per_s": 6.6, "lifetime_ps": 34, "percent_of_heat": 1.5}, {"branch": 3, "at": "q = (1/9, 1/9, 1/9)", "equivalent_wavevectors": 2, "frequency_cm-1": 45, "speed_km_per_s": 6.7, "lifetime_ps": 33, "percent_of_heat": 1.4}, {"branch": 3, "at": "q = (1/9, −1/9, 1/9)", "equivalent_wavevectors": 2, "frequency_cm-1": 46, "speed_km_per_s": 6.0, "lifetime_ps": 29, "percent_of_heat": 1.0}], "heat_capacity_weighted_anharmonic_linewidth_percent_of_frequency": 0.8, "cubic_forces_at_classical_thermal_displacements_percent_of_harmonic": 16, "four_phonon_percent_of_heat_carrying_phonons_scattering": 10, "tunnelling_percent_of_conductivity": 1}, "ground_state": {"method": "r²SCAN+rVV10", "program": "dft", "energy_above_hull_meV_per_atom": 48, "magnetic_order": "antiferromagnetic"}, "notes_on_the_results": {"notes": ["The direction of the lowest principal value lies 42° from b.", "The conductivity would be 12% higher without four-phonon scattering, and 5% lower in the relaxation-time approximation.", "Our own correction for the longest sound waves, which phono3py's mesh samples poorly, gives 8% of the conductivity.", "By the fitted force constants, the lowest optical mode at Γ is 71 cm⁻¹, with 74% of its kinetic energy on S (28% on S1 and 25% on S3), 13% on Cr and 13% on P; and the lowest mode of the waves that double the cell, at q = (0, 1/2, 1/2), is 28 cm⁻¹, moving the atoms mostly along a, with 60% of its kinetic energy on S (16% on S4 and 15% on S1), 25% on Cr and 15% on P. Under 40 cm⁻¹ the fit can be off by tens of cm⁻¹, and can hide a weak instability. A mode can be low because its atoms are heavy, so these shares needn't show which atom is held most loosely.", "A separate calculation of its harmonic spectrum, by frozen waves, found no imaginary mode at its own wavevectors.", "The remaining notes are on the crystal's structure and ground state.", "The crystal lies 48 meV per atom above another structure of this formula, in space group C2/m."]}, "run_times": {"this_property": ["Drawing of randomly displaced supercells: 2 s on 4 vCPUs (Intel Xeon).", "r²SCAN+rVV10 single point, 74 runs (spin-polarised): from 15 s (72 atoms, 3 k-points) to 93 s (120 atoms, 2×2×2 k-mesh) on 16 vCPUs (AMD EPYC), summing to 53 min.", "PBEsol+U single point (24 atoms, 24 k-points, spin-polarised): 8 s on 16 vCPUs (AMD EPYC).", "PBEsol+U relaxation, 2 runs (24 atoms, spin-polarised): 22 s (80 k-points, 2 steps) and 25 s (24 k-points, 10 steps) on 16 vCPUs (AMD EPYC).", "PBEsol+U single point with band energies, 3 runs (24 atoms, 80 k-points, spin-polarised): from 21 s (bands at 15 k-points) to 38 s (bands at 104 k-points) on 16 vCPUs (AMD EPYC), summing to 87 s.", "PBEsol+U DFPT permittivity and Born charges with their ground state (24 atoms, 50 k-points, further k-points of its own for the field's response, spin-polarised): 81 s on 16 vCPUs (AMD EPYC).", "phono3py and FourPhonon, phonon Boltzmann transport with three-phonon scattering and randomly sampled four-phonon processes, after a fit of force constants to given forces (12 atoms, 729 three-phonon q-points): 6.9 min on 16 vCPUs (Intel Xeon).", "Together these used 17 vCPU-hours."]}}